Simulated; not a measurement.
{"formula": "SrBi2Nb2O9", "space_group": "Cmc2_1", "property": "a calculation that gave no result", "of": "the paramagnet's gap, local moments and mass enhancement, from its d electrons' repulsion", "method": {"name": "DFT+DMFT, starting from the crystal as relaxed in r²SCAN", "program": "Quantum ESPRESSO 7.5", "settings": {"double_counting": "following", "kelvin": 600, "anion_u": true}, "in_general": "Dynamical mean-field theory solves open d shells' density–density repulsion by quantum Monte Carlo, without magnetic order, spin–orbit coupling or correlations between atoms. It starts from DFT, with a fixed U lowering anions' p levels. U is from linear response (±0.5 eV), and J 70% of the atom's. Gaps are mostly within 1 eV of measurement (Fe₂O₃'s is nearly doubled), γ within about threefold. Some Mott insulators stay metallic. Its bands are r²SCAN's, or PBEsol's if that loop fails, lets a d count run away or loses a high spin. In our tests its gaps on r²SCAN's and PBEsol's bands differed by up to about 0.8 eV, either way. On r²SCAN's its γ was lower in 9 of 10 metals, typically by 15%, and so further below measurement in 8. On r²SCAN's bands over a third of the high-spin oxides of Mn, Fe and Co didn't settle, and so got no values. On PBEsol's, the fluoride MnF₂'s gap is 2 to 4 eV too narrow. Quantum ESPRESSO gives the bands and U. TRIQS gives the orbitals and lattice sums, and w2dynamics the Monte Carlo, which TRIQS repeats. Our own scripts run the loop, fit the self-energy, and derive gaps, masses and γ."}, "notes": ["Its times may leave out other runs that it had begun."], "structure": {"cell": {"a": 24.981, "b": 5.573, "c": 5.591}, "sites": [["Sr", "4a", 0, 0.25, 0], ["Bi", "8b", 0.1998, 0.2188, 0.078], ["Nb", "8b", 0.0835, 0.2504, 0.4966], ["O", "4a", 0, 0.297, 0.4636], ["O", "8b", 0.0675, 0.0188, 0.7378], ["O", "8b", 0.0847, 0.4754, 0.1987], ["O", "8b", 0.1567, 0.1833, 0.4613], ["O", "8b", 0.2501, 0.479, 0.2829]], "relaxed_in": "r²SCAN", "starting_structure": "a calculated one from the Materials Project"}, "notes_on_the_results": {"notes": ["In PBEsol without spin, the d shell of Nb has under 0.25 states in the nearest 1.5 eV of the filled bands or of the empty ones. That is this method's cut-off, so it finds no open shell to correlate."]}, "run_times": {"this_calculation": ["Quantum ESPRESSO, PBEsol ground state with its orbital projections (28 atoms): 1.9 min on 16 vCPUs (AMD EPYC)."]}}